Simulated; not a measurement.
{"formula": "La2AuGaSe5", "space_group": "Cmc2_1", "property": "Mössbauer parameters", "of": {"nucleus": "197Au"}, "method": {"name": "r²SCAN+rVV10", "program": "dft", "known_error": "Those of linear gold(I) were 11 to 38% too small, and those of square-planar gold(III) up to 1.9 mm/s off, most of all where the measured one is near zero."}, "notes": ["Spin–orbit coupling is left out, which can move the gradients at and beside Au. In our tests it moved some heavy elements' by next to nothing, and Bi's in Bi₂Se₃ by over half."], "caution": "The crystal's structure or ground state is in some doubt; see the notes after the results.", "structure": {"cell": {"a": 4.177, "b": 18.434, "c": 11.741}, "sites": [["La", "4a", 0, 0.1144, 0], ["La", "4a", 0, 0.1169, 0.3846], ["Au", "4a", 0, 0.2523, 0.5912], ["Ga", "4a", 0, 0.4105, 0.216], ["Se", "4a", 0, 0.0392, 0.6308], ["Se", "4a", 0, 0.3093, 0.3458], ["Se", "4a", 0, 0.3167, 0.0368], ["Se", "4a", 0, 0.3703, 0.692], ["Se", "4a", 0, 0.4928, 0.3981]], "relaxed_in": "r²SCAN+rVV10", "starting_structure": "a calculated one from the Alexandria database"}, "values": {"sites": {"Au": {"isomer_shift_mm_per_s": null, "quadrupole_splitting_mm_per_s": 4.12, "Vzz_1e21_V_per_m2": 38.4, "asymmetry": 0.26, "Vzz_axis": "at 87° to its shortest bond (to Se)"}}}, "ground_state": {"method": "r²SCAN+rVV10", "program": "dft", "energy_above_hull_meV_per_atom": 92, "magnetic_order": "none"}, "notes_on_the_results": {"notes": ["The parameters are for atoms at rest. Velocities are for the γ ray of 77.3 keV. The splitting has the sign of eQVzz, for the ground level's tabulated quadrupole moment Q of +547 mb (Stone, IAEA, INDC(NDS)-0833, 2021).", "At Au the isomer shift comes out as +0.23 mm/s.", "By Löwdin's projections in the DFT code, Au's d orbitals hold 9.70 electrons, and dxy + dx²−y² − (dxz + dyz)/2 − dz² is −0.06, with z along the axis of Vzz. These counts move charge from anions to cations, so they compare only between sites with like neighbours, and to about 0.03 electron. A positive imbalance makes Vzz more positive, but uneven p orbitals, which aren't counted, often outweigh it.", "The isomer shift is against a source in Pt, from the density at the nucleus by a straight line that is fitted to the measured shifts of 12 sites. It misses those by nearly a fifth of their range, so the shift isn't given as a value.", "The remaining notes are on the crystal's structure and ground state.", "At its size, the gap in r²SCAN+rVV10 is typically 20 to 40% too narrow, by our tests, and can be under half the real one."]}, "run_times": {"this_property": ["r²SCAN+rVV10 single point with electric field gradients (18 atoms, 80 k-points): 56 s on 4 vCPUs (Intel Xeon).", "r²SCAN+rVV10 single point (18 atoms, 80 k-points): 39 s on 16 vCPUs (AMD EPYC).", "Together these used 14 vCPU-minutes."]}}